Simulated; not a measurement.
{"material": "amorphous Hf₅₉La₃₂Sr₉ oxide", "nominal_atomic_percent": {"Hf": 21.45, "La": 11.64, "O": 63.64, "Sr": 3.27}, "how_its_cells_were_made": "The learned potential PET-MAD-S 1.6 cooled 6 melts of about 103 atoms (starting temperature 4400 to 4500 K) at 97 to 300 K/ps, with its pressure corrected to DFT's, to 45% of their starting temperature, and then to 300 K in a few ps. VASP, in r²SCAN+rVV10 without spin, then relaxed each glass's atoms and volume at 0 K. Springs kept the hot anions from pairing. So fast a quench leaves more disorder than a real glass has, and the composition may really crystallise or unmix.", "cell": "Number 6 of 6. One cell's values scatter about the glass's.", "atoms_in_the_cell": {"Hf": 22, "La": 12, "O": 66, "Sr": 4}, "structure": {"method": "A learned potential's quench, last relaxed in r²SCAN+rVV10 by our DFT code.", "cubic_cell_side_angstrom": 11.358, "positions_angstrom": {"Hf": [[2.02, 6.97, 3.87], [3.14, 10.34, 7.9], [8.9, 8.56, 9.59], [4.96, 0.86, 5.88], [2.14, 4.04, 0.17], [0.1, 10.82, 9.88], [7.21, 10.62, 3.78], [5.86, 3.4, 8.35], [9.95, 2.93, 0.78], [2.91, 6.08, 8.2], [5.38, 8.64, 2.2], [10.36, 0.17, 3.65], [4.53, 5.01, 1.89], [0.39, 8.23, 6.98], [6.33, 0.03, 8.67], [8.29, 6.09, 7.02], [11.24, 5.73, 1.85], [6.23, 3.13, 11.34], [11.18, 5.5, 9.55], [0.33, 1.29, 6.29], [4.49, 1.83, 2.89], [10.86, 9.12, 1.49]], "La": [[2.6, 2.35, 8.57], [2.4, 10.5, 4.26], [5.82, 8.67, 6.31], [9.04, 10.52, 6.73], [7.82, 6.28, 0.71], [11.11, 4.76, 6.05], [4.1, 0.16, 11.34], [8.16, 11.23, 0.42], [8.79, 7.29, 4.07], [5.06, 5.11, 5.71], [9.43, 2.48, 8.78], [2.58, 7.8, 0.54]], "O": [[8.18, 10.52, 8.97], [2.76, 5.71, 5.23], [0.99, 9.65, 0.12], [6.72, 4.48, 9.87], [10.01, 7.36, 6.37], [8.16, 2.37, 11.28], [0.55, 1.47, 4.2], [4.53, 6.91, 7.33], [3.47, 1.41, 4.66], [4.95, 6.84, 1.19], [6.61, 11.05, 6.56], [0.81, 5.89, 0.03], [6.23, 11.35, 10.61], [0.81, 6.37, 7.79], [2.53, 5.62, 2.16], [3.43, 8.23, 3.11], [10.94, 0.7, 8.2], [2.16, 2.21, 10.85], [7.5, 8.31, 10.93], [4.14, 4.33, 0.09], [2.13, 11.14, 9.53], [3.97, 10.28, 6.01], [5.01, 9.73, 8.58], [2.18, 8.61, 7.83], [4.8, 3.91, 3.63], [0.82, 7.68, 2.2], [9.46, 4.69, 1.61], [6.07, 0.98, 4.09], [6.91, 6.7, 5.59], [8.65, 0.52, 4.65], [7.72, 7.77, 8.09], [1.25, 8.32, 5.14], [10.7, 1.01, 10.92], [1.98, 0.31, 6.86], [9.98, 2.48, 6.42], [3.4, 0.19, 2.27], [9.83, 6.86, 10.12], [5.58, 9.48, 4.08], [9.9, 9.73, 11.05], [10.72, 9.32, 8.44], [11.01, 10.73, 5.52], [10.53, 3.81, 10.37], [4.46, 0.82, 7.91], [5.0, 2.35, 9.88], [6.62, 10.31, 1.9], [9.9, 1.48, 2.16], [0.5, 3.63, 1.48], [7.06, 4.57, 7.2], [7.25, 1.85, 8.29], [1.32, 3.04, 6.59], [9.82, 4.93, 8.04], [8.99, 5.12, 5.26], [9.81, 7.28, 1.77], [3.05, 2.93, 1.95], [7.04, 7.49, 2.59], [5.53, 2.74, 6.29], [4.04, 4.33, 7.9], [1.76, 4.52, 9.41], [6.47, 4.47, 1.45], [5.61, 1.68, 1.26], [3.25, 6.83, 9.9], [8.05, 9.24, 5.08], [0.3, 5.61, 3.82], [9.25, 10.07, 2.58], [4.39, 9.28, 0.48], [0.47, 10.44, 2.69]], "Sr": [[5.47, 7.69, 9.78], [2.04, 3.54, 4.04], [1.21, 1.15, 1.48], [7.87, 2.83, 5.2]]}}, "density": {"method": "The volume that VASP's r²SCAN+rVV10 gave after the learned potential's quench.", "known_error": "It was 4% from the measured density (root mean square) in 45 oxide glasses and dense films.", "g_per_cm3": 7.93}, "thermal_conductivity": {"method": "Calculated by the harmonic theory of Allen and Feldman, in r²SCAN+rVV10 without spin, by our plane-wave PAW DFT code. That relaxed the cell's atoms again at its volume, to 0.003 eV/Å, and found its force constants by perturbation theory, at 500 eV and Γ. They were interpolated to 4×4×4 wavevectors, with the long-ranged forces of the Born charges. A mode's diffusivity sums its couplings to the others by the heat flux, and we gave that sum's delta function a Gaussian's standard deviation of 0.92 meV, which is four spacings of the lower half of the modes. The modes have Bose–Einstein statistics, and the structure is frozen at every temperature. Anharmonicity, the long free paths of sound waves, any electrons' heat and a film's interfaces are left out.", "known_error": "It usually reads low, and it failed its check on films. For about 55 bulk oxide glasses at room temperature, it gave a median 0.8 of the measured value, and 0.65 to 1.1 for eight in ten. About a quarter of those were measured as diffusivities, which we multiplied by our own heat capacities. For 19 oxide and nitride films the median was 0.8 too, but that range was 0.5 to 1.6, and it predicted the changes between one laboratory's films no better than assuming none. In–Zn and In–Ga–Zn oxides read 0.45 to 0.75, and no oxide of Hf or Zr could be checked. Other temperatures are nearly unchecked, and the cold values can be much lower still, as Si₃N₄'s was at 100 K.", "at_300_k_w_per_m_k": 0.766, "along_x_y_and_z_at_300_k_w_per_m_k": [0.779, 0.749, 0.768], "by_temperature_w_per_m_k": {"100 K": 0.417, "150 K": 0.555, "200 K": 0.652, "250 K": 0.719, "300 K": 0.766, "400 K": 0.821, "500 K": 0.851, "600 K": 0.868}}, "dielectric_response": {"method": "Perturbation theory in r²SCAN+rVV10 by our DFT code, on a shifted 2×2×2 mesh, with the ions' part from the harmonic modes at Γ. One soft mode can dominate that part in a cell.", "known_error": "These weren't themselves checked against measurements. In 356 oxide cells both constants were a median 2% above those of a method in VASP, whose static constant erred by about 25% against measured oxides. That one was 1.6 to 1.8 times too high for five of nine films with much La or Zr, and only 0.4 to 0.6 of the four highest measured constants, those of Nb₂O₅, SrTa₂O₆, LaLuO₃ and a bismuth borate.", "electronic_dielectric_constant": 4.22, "static_dielectric_constant": 25.2, "mean_born_charges_e": {"Hf": 4.88, "La": 4.21, "O": -2.55, "Sr": 2.57}}, "notes_on_the_results": {"remarks": ["1 of the 6 melts showed Bragg peaks at first, and ended amorphous only when cooled again, faster."]}, "run_times": ["r²SCAN+rVV10 relaxation, perturbation theory with a field and Allen–Feldman sums in our DFT code (104 atoms): 938 s on 16 vCPUs (AMD EPYC)."]}